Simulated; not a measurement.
{"formula": "Y3Mg3IrCuAg", "space_group": "P-6", "property": "electric field gradients and quadrupole couplings", "method": {"name": "r²SCAN", "program": "dft", "known_error": "These runs use's own PAW data, which differ from the ground state's."}, "notes": ["The gradients are for atoms at rest. Vzz is the tensor's principal value of largest size. A coupling is the size of eQVzz/h, for the isotope's tabulated quadrupole moment Q (Stone, IAEA, INDC(NDS)-0833, 2021).", "Spin–orbit coupling is left out, which can move the gradients at and beside Ir. In our tests it moved some heavy elements' by next to nothing, and Bi's in Bi₂Se₃ by over half."], "caution": "Some of these results are doubtful; see the notes after them.", "values": {"sites": {"Y": {"Vzz_1e21_V_per_m2": 4.55, "asymmetry": 0.57}, "Mg": {"Vzz_1e21_V_per_m2": -0.67, "asymmetry": 0.36, "isotope": "25Mg", "quadrupole_coupling_size_MHz": 3.21, "highest_NQR_line_MHz": 0.941}, "Ir": {"Vzz_1e21_V_per_m2": 29.5, "asymmetry": 0.0, "Vzz_axis": "along c", "isotope": "191Ir", "quadrupole_coupling_size_MHz": 582, "highest_NQR_line_MHz": 291}, "Cu": {"Vzz_1e21_V_per_m2": 0.75, "asymmetry": 0.0, "isotope": "63Cu", "quadrupole_coupling_size_MHz": 4.01, "highest_NQR_line_MHz": 2.0}, "Ag": {"Vzz_1e21_V_per_m2": 4.68, "asymmetry": 0.0}}}, "structure": {"cell": {"a": 7.591, "c": 3.945}, "sites": [["Y", "3j", 0.3063, 0.0652, 0], ["Mg", "3k", 0.0908, 0.6668, 0.5], ["Ir", "1b", 0, 0, 0.5], ["Cu", "1c", "1/3", "2/3", 0], ["Ag", "1f", "2/3", "1/3", 0.5]], "relaxed_in": "r²SCAN", "starting_structure": "a calculated one from the Open Quantum Materials Database"}, "ground_state": {"method": "r²SCAN", "program": "dft", "energy_above_hull_meV_per_atom": 0, "magnetic_order": "none"}, "notes_on_the_results": {"notes": ["By Löwdin's projections in the DFT code, Ir's d orbitals hold 8.28 electrons, and dxy + dx²−y² − (dxz + dyz)/2 − dz² is +0.05, with z along the axis of Vzz. These counts move charge from anions to cations, so they compare only between sites with like neighbours, and to about 0.03 electron. A positive imbalance makes Vzz more positive, but uneven p orbitals, which aren't counted, often outweigh it.", "The gradient at Ir is less sure than the known error says.", "At Y, Mg, Cu and Ag, a coarser mesh of k-points may change the gradient by up to a quarter, or by 0.04 × 10²¹ V/m² where it is small."]}, "run_times": {"this_property": ["r²SCAN single point with electric field gradients (9 atoms, 2,541 k-points): 1.9 min on 4 vCPUs (Intel Xeon).", "r²SCAN single point with electric field gradients on a coarser k-mesh as a check (9 atoms, 1,200 k-points): 78 s on 4 vCPUs (Intel Xeon).", "r²SCAN single point (9 atoms, 588 k-points): 44 s on 4 vCPUs (AMD EPYC).", "Together these used 16 vCPU-minutes."]}}